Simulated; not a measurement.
{"formula": "RbSr2SbO5", "space_group": "Immm", "property": "spin–orbit splittings at the band edges", "method": {"name": "r²SCAN with spin–orbit coupling", "program": "dft", "known_error": "In our tests on 11 semiconductors with no atom heavier than tellurium, r²SCAN's split-off energies were typically 5% under the measured ones (in Carrier and Wei, arXiv:cond-mat/0403409), while its gaps are usually too narrow, and its spin splittings have had only one test against measurement (Sakano et al., arXiv:1205.3005)."}, "notes": ["The bands, and so the gap, were made self-consistent with spin–orbit coupling, with no atom moved.", "The crystal has an inversion, which with time reversal keeps every level twofold, so no band's spins are split.", "Coordinates of k are in the reciprocal axes of the conventional cell.", "The remaining notes are on the crystal's structure and ground state.", "The gap in r²SCAN is typically 20 to 30% too narrow, by our tests."], "values": {"r²SCAN_gap_without_the_coupling_eV": 3.24, "r²SCAN_gap_with_the_coupling_eV": 3.25, "valence_top_at": "near k = (0.22, 0, 1)", "conduction_bottom_at": "Γ", "valence_spin_splitting_meV": 0, "valence_spin_splitting_coefficient_α_eV_Å": 0, "conduction_spin_splitting_meV": 0, "conduction_spin_splitting_coefficient_α_eV_Å": 0}, "structure": {"cell": {"a": 4.056, "b": 6.274, "c": 11.362}, "sites": [["Rb", "2a", 0, 0, 0], ["Sr", "4j", 0.5, 0, 0.2752], ["Sb", "2c", 0.5, 0.5, 0], ["O", "2d", 0.5, 0, 0.5], ["O", "8l", 0, 0.214, 0.3703]], "relaxed_in": "r²SCAN", "starting_structure": "a guess, made by putting other elements into another crystal's structure, and relaxing or resizing it with learned potentials"}, "ground_state": {"method": "r²SCAN", "program": "dft", "energy_above_hull_meV_per_atom": 0, "magnetic_order": "none"}, "notes_on_the_results": {"notes": ["Without the coupling, neither edge is a threefold level that lies clear of the other bands, so no split-off energy is given."]}, "run_times": {"this_property": ["r²SCAN+SOC single point with band energies (9 atoms, 72 k-points, with a search for the band edges over many further k-points): 12 s on 16 vCPUs (Intel Xeon)."]}}